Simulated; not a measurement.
{"formula": "NaNd3GeS7", "space_group": "P6_3", "property": "lattice thermal conductivity", "of": {"temperature_K": 300}, "method": {"name": "the phonons' Boltzmann equation with three-phonon, four-phonon and isotope scattering, and wave-like tunnelling between branches, on forces from r²SCAN", "program": "Our DFT code, phono3py 4.13 and FourPhonon 1.3, with our own scripts for the force constants", "known_error": "In our test of r²SCAN near 300 K on 44 crystals that are bonded in three dimensions, it lay typically 13% above single crystals' measured values and 50% above polycrystals', and one in ten was off by a factor of 2."}, "notes": ["The crystal is taken as perfectly ordered, and any mixing of its elements on one kind of site, as in a solid solution, would usually lower the conductivity, and greatly if their masses differ widely.", "The conductivity is a mean over directions, for the perfect lattice as it is at 0 K, whether or not that survives to this temperature.", "The force constants were fitted to the forces in 58 randomly displaced supercells, with Born charges found by perturbation theory in our DFT code with r²SCAN.", "The strongest bonds set the cubic forces' share, which says little of a loosely held atom.", "The carriers' medians are weighted by the heat that each mode carries, and that of the free path needn't be the product of the other two. These medians follow whichever modes still carry the heat, so more scattering can raise them.", "Branches are counted from the lowest at each wavevector.", "The phonons' mesh has 275 wavevectors, and a listed mode's share of the heat is that of all its equivalent wavevectors together. The modes nearest Γ also stand for the longer waves that the mesh misses, so their shares, and those of the lowest frequencies, depend on the mesh.", "Tunnelling between branches is in the conductivity, and is left out of the shares of the heat and of the medians.", "The 4f levels of Nd, which scatter phonons and hold heat in a real crystal, are left out.", "An element's sites are numbered in the order in which the structure lists them.", "Wavevectors q are in the reciprocal axes of the conventional cell.", "Our tests of these vibrations against measurement had no crystal with a partly filled 4f shell in the core.", "The remaining notes are on the crystal's structure and ground state.", "Nd is calculated as trivalent, with its 4f electrons held in the core, so their moment and levels are left out. Its PAW file is pslibrary's, regenerated with an added f projector that was set by agreement with VASP.", "The gap in r²SCAN is usually too narrow, but the 4f levels that are left out, above all Pr's and Tb's, can really lie inside a wide gap, and make the real one narrower still."], "structure": {"cell": {"a": 10.282, "c": 5.846}, "sites": [["Na", "2a", 0, 0, 0], ["Nd", "6c", 0.127, 0.3603, 0.2702], ["Ge", "2b", "1/3", "2/3", 0.8542], ["S", "2b", "1/3", "2/3", 0.4806], ["S", "6c", 0.0915, 0.2576, 0.7482], ["S", "6c", 0.1075, 0.5874, 0.0082]], "relaxed_in": "r²SCAN", "starting_structure": "a calculated one from the Materials Project"}, "values": {"conductivity_W_per_m_K": 2.2, "conductivity_by_axis_W_per_m_K": {"a": 1.9, "b": 1.9, "c": 2.7}, "isotopically_pure_conductivity_W_per_m_K": 2.2, "conductivity_in_100_nm_grains_W_per_m_K": 1.5, "conductivity_by_axis_within_one_100_nm_grain_W_per_m_K": {"a": 1.2, "b": 1.2, "c": 1.9}, "frequency_below_which_heat_is_carried_in_100_nm_grains_cm-1": {"50%": 45, "90%": 123}, "percent_of_heat_by_the_lowest_three_branches_in_100_nm_grains": 68, "lattice_thermal_diffusivity_mm2_per_s": 1.3, "isochoric_heat_capacity_MJ_per_m3_K": 1.7, "heat_carriers": {"median_free_path_nm": 43, "median_speed_km_per_s": 2.6, "median_lifetime_ps": 14, "percent_of_heat_capacity_that_carries_half_the_heat": 0.46}, "frequency_below_which_heat_is_carried_cm-1": {"50%": 38, "90%": 92}, "percent_of_heat_by_frequency_cm-1": {"0 to 40": 52, "40 to 60": 26, "60 to 80": 11, "80 to 100": 3, "100 to 120": 2, "120 to 140": 1, "140 to 160": 2, "over 160": 4}, "percent_of_heat_by_branch": {"1": 27, "2": 27, "3": 25, "4": 5, "5": 3, "6": 1, "7 to 72": 13}, "modes_that_carry_the_most_heat": [{"branch": 3, "at": "q = (1/5, 0, 0)", "equivalent_wavevectors": 6, "frequency_cm-1": 36, "speed_km_per_s": 4.4, "lifetime_ps": 27, "percent_of_heat": 9.1}, {"branch": 3, "at": "q = (1/5, 0, 1/11)", "equivalent_wavevectors": 12, "frequency_cm-1": 45, "speed_km_per_s": 4.6, "lifetime_ps": 14, "percent_of_heat": 8.4}, {"branch": 2, "at": "q = (1/5, 0, 1/11)", "equivalent_wavevectors": 12, "frequency_cm-1": 26, "speed_km_per_s": 2.7, "lifetime_ps": 28, "percent_of_heat": 5.7}, {"branch": 1, "at": "q = (1/5, 0, 0)", "equivalent_wavevectors": 6, "frequency_cm-1": 21, "speed_km_per_s": 2.7, "lifetime_ps": 42, "percent_of_heat": 5.1}, {"branch": 1, "at": "q = (1/5, 0, 1/11)", "equivalent_wavevectors": 12, "frequency_cm-1": 23, "speed_km_per_s": 2.5, "lifetime_ps": 30, "percent_of_heat": 5.1}, {"branch": 3, "at": "q = (0, 0, 1/11)", "equivalent_wavevectors": 2, "frequency_cm-1": 25, "speed_km_per_s": 4.7, "lifetime_ps": 53, "percent_of_heat": 4.5}, {"branch": 2, "at": "q = (1/5, 0, 0)", "equivalent_wavevectors": 6, "frequency_cm-1": 22, "speed_km_per_s": 2.9, "lifetime_ps": 30, "percent_of_heat": 4.4}, {"branch": 2, "at": "q = (1/5, 0, 2/11)", "equivalent_wavevectors": 12, "frequency_cm-1": 37, "speed_km_per_s": 2.7, "lifetime_ps": 16, "percent_of_heat": 2.4}], "heat_capacity_weighted_anharmonic_linewidth_percent_of_frequency": 1.7, "cubic_forces_at_classical_thermal_displacements_percent_of_harmonic": 17, "four_phonon_percent_of_heat_carrying_phonons_scattering": 4, "tunnelling_percent_of_conductivity": 10}, "ground_state": {"method": "r²SCAN", "program": "our DFT code", "energy_above_hull_meV_per_atom": 3, "magnetic_order_without_4f_moments": "none"}, "notes_on_the_results": {"notes": ["The conductivity would be 4% higher without four-phonon scattering, and unchanged in the relaxation-time approximation.", "Our own correction for the longest sound waves, which phono3py's mesh samples poorly, gives 17% of the conductivity.", "The grains' walls are taken to scatter every phonon. The conductivity in grains includes 0.22 W/(m K) of tunnelling, which was calculated again with the walls' scattering added to the modes' widths. The values by axis within one grain include tunnelling.", "Tunnelling isn't calculated again for the mean values without four-phonon scattering and with one isotope of each element, but is held at 0.22 W/(m K).", "By the fitted force constants, the lowest optical mode at Γ is 53 cm⁻¹, moving the atoms mostly perpendicular to c, with 83% of its kinetic energy on Nd and 16% on S (11% on S2); and the lowest mode of the waves that double the cell, at M, is 45 cm⁻¹, moving the atoms mostly perpendicular to c, with 69% of its kinetic energy on Nd and 23% on S (13% on S2). A mode can be low because its atoms are heavy, so these shares needn't show which atom is held most loosely.", "A separate calculation of its harmonic spectrum, by frozen waves, found no imaginary mode at its own wavevectors."]}, "run_times": {"this_property": ["Drawing of randomly displaced supercells: 2 s on 4 vCPUs (AMD EPYC).", "Our DFT code, r²SCAN single point, 62 runs: from 12 s (72 atoms, 3 k-points) to 69 s (120 atoms, 9 k-points) on 16 vCPUs (AMD EPYC), summing to 27 min.", "Our DFT code, r²SCAN DFPT permittivity and Born charges with their ground state (24 atoms, 45 k-points, 96-point k-mesh for the field's response in a reduced basis): 5.7 min on 16 vCPUs (AMD EPYC).", "phono3py and FourPhonon, phonon Boltzmann transport with three-phonon scattering and randomly sampled four-phonon processes, after a fit of force constants to given forces (24 atoms, 275 three-phonon q-points): 5.2 min on 16 vCPUs (AMD EPYC).", "Together these used 10 vCPU-hours."]}}